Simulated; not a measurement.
{"molecule": "Pd(OH)(hfac)", "what": "How (hexafluoroacetylacetonato)(hydroxo)palladium ionises, takes up an electron and breaks into ions, in the gas", "formula": "C5H2F6O3Pd", "ligands": {"OH": "hydroxo", "hfac": "hexafluoroacetylacetonato"}, "about": "Each species is calculated as one molecule in vacuum, in its lowest form found. Molecules are chosen to fill series, and some have never been made.", "series": ["The ions of M(OH)(hfac), in the gas", "The ions of Pd(hfac)X, in the gas", "The ions of Pd(OH)X, in the gas", "The ions of Pd(OH)₂₋ₙ(hfac)ₙ, in the gas", "Ions by the loss of OH from M(OH)(hfac), in the gas", "Ions by the loss of X from Pd(hfac)X, in the gas", "Ions by the loss of OH from Pd(OH)X, in the gas", "Ions by the loss of hfac from M(OH)(hfac), in the gas", "Ions by the loss of hfac from Pd(hfac)X, in the gas", "Ions by the loss of X from Pd(OH)X, in the gas"], "method": {"program": "PySCF 2.15.1, with density fitting. Our own code converges most of its orbitals, by direct minimisation, moves the atoms, and does some of its sums in a faster order.", "structures": "Relaxed in ωB97X-D3(BJ) and def2-TZVP (def2-SVP on C and H past 12 atoms), with core potentials beyond Kr, and with diffuse s and p functions for an anion. Differences of its forces gave the harmonic vibrations. Hirshfeld's charges and spins rest on spherical, spin-restricted Hartree–Fock atoms in their ground configurations, with fractional fillings.", "search": "A neutral's shapes, conformers and spins were searched with the learned potential OrbMol-v2, and then with DFT. Each ion was relaxed in its likely spins, first in def2-SVP, from the neutral's structure, from forms that the potential proposed and, with up to 8 atoms, from stretched and bent ones. It's the lowest form that any start reached, even if its bonds changed. Other isomers weren't searched for, and may lie lower.", "energies": "Differences of single points on those structures, with all electrons and scalar relativity (X2C), in x2c-TZVPPall with diffuse s, p and d functions (on H, x2c-TZVPall with a diffuse s). Each electronic state is the lowest found in ωB97X-D3(BJ), and the other methods start from it. Open shells are unrestricted, and so is a singlet where that was found to lower it. The main method is ωB97M-V, whose VV10 term is added after convergence, and B2GP-PLYP is a double hybrid. Each species has the spin that is lowest in ωB97M-V, unless all three other functionals put another lower. PBE0, and r²SCAN more so, tend to spread a hole or an extra electron too widely, which makes such ions too stable. An anion counts only if it holds its electron, in ωB97M-V and at its own structure, since the energy of one that doesn't depends on the basis.", "shared_terms": "Every method's value includes the same spin–orbit shift, from two-component X2C with Boettger's screening, in a split-valence basis, with 30% exact and 70% non-collinear Slater exchange, whose spin part is scaled where a transition metal's spin would otherwise change. In tests that scaling itself lowered a state by up to 0.14 eV (2% of an ionisation energy), and which states had it isn't recorded. The shift can also miss much of a degenerate level's lowering, which matters most in small radicals of heavy metals. Adiabatic values and thresholds are for 0 K, with the same unscaled zero-point energies. Vertical ones have none. An affinity is positive where the anion lies below the neutral.", "neutrals_whose_search_was_refined_in_PBE0-D3(BJ)_in_dft": ["Pd(OH)(hfac)", "Pd(hfac)", "OH", "hfac"]}, "checks_against_measurements": ["On 24 measured vertical ionisation energies of transition metals' compounds (d⁰ and d¹⁰ halides and oxides, metallocenes and two carbonyls), ωB97M-V is off by a mean of 0.22 eV (2.3%), which passes the limit of 5% that was set beforehand, as do its trends. It had no case like this one, so this counts as unchecked.", "On 23 measured adiabatic ionisation energies of transition metals' compounds (small oxides, carbonyls, Cp compounds and three monofluorides), ωB97M-V is off by a mean of 0.22 eV (2.9%), which passes the limit of 5% that was set beforehand, as do its trends. It had no case like this one, so this counts as unchecked.", "On 36 measured adiabatic electron affinities of transition metals' compounds (mostly oxides and carbonyls, with only two halides), ωB97M-V is off by a mean of 0.20 eV (9.8%), which passes the limit of 12% that was set beforehand, as do its trends. It had no case like this one, so this counts as unchecked.", "On 14 measured vertical detachment energies (two thirds of them of metal halides' closed-shell anions), ωB97M-V is off by a mean of 0.13 eV (2.7%), but that is too few to judge. It gave no value for 1 more. Its mean signed error is -2.0%, and its largest is 0.22 eV. Its differences between related molecules are 17% off, and 5 of the 5 that are clearly not zero have the right sign. The other methods' mean errors are PBE0-D3(BJ) 11.1% on 14, r²SCAN-D4 15.0% on 14, B2GP-PLYP-D3(BJ) 5.4% on 14, CCSD(T) 1.2% on 14.", "On 16 measured thresholds of dissociative ionisation (of halomethanes, three hydrides and three carbonyls), ωB97M-V is off by a mean of 0.25 eV (2.1%), which passes the limit of 3% that was set beforehand, as do its trends. It had no case like this one, so this counts as unchecked.", "Vertical affinities and the other thresholds have no check of their own."], "check_of_the_search": "120 of these molecules, of up to 25 atoms, were drawn at random and calculated again from other starts, with twice the search. Of 63 main-group ones, 59 kept their ionisation energies and adiabatic affinity within 0.05 eV (about 0.5% of an ionisation energy), and in 1 a value changed by over 0.2 eV or only one search found the ion. Of 57 with a transition metal, 54 kept their ionisation energies and adiabatic affinity within 0.05 eV (about 0.5% of an ionisation energy), and in none a value changed by over 0.2 eV or only one search found the ion.", "check_in_a_second_code": "Psi4 1.11 repeated ωB97M-V's single points for 56 small molecules drawn at random, from its own first guess and with no search for the electronic state. Of 99 adiabatic ionisation energies and affinities, 88 agree within 0.02 eV (about 0.2% of an ionisation energy, or 1% of an affinity), and 9 differ by over 0.1 eV. In 8 of those Psi4's total energies are the higher, as they would be if it stopped in a higher state. The median difference is 0.3 meV. ", "doubts": ["Some of these results are doubtful; see the notes after them."], "ionisation": {"vertical_ionisation_energy": {"eV": {"ωB97M-V": 9.51, "PBE0-D3(BJ)": 9.17, "r²SCAN-D4": 8.8, "B2GP-PLYP-D3(BJ)": 9.71}, "agreement": "They agree on its sign, and span 0.91 eV (10% of ωB97M-V's).", "of_which_eV": {"spin–orbit": 0.0}}, "adiabatic_ionisation_energy": {"eV": {"ωB97M-V": 9.31, "PBE0-D3(BJ)": 8.98, "r²SCAN-D4": 8.68, "B2GP-PLYP-D3(BJ)": 9.46}, "agreement": "They agree on its sign, and span 0.78 eV (8% of ωB97M-V's).", "of_which_eV": {"zero-point": 0.0, "spin–orbit": 0.0}}, "the_ion's_relaxation_from_the_neutral's_structure_in_ωB97M-V_eV": -0.19, "the_orbital_that_is_emptied_in_ωB97M-V": {"percent_on": {"O 2p": 64, "Pd 4d": 32}, "rms_radius_Å": 1.5, "without_that_electron_it_is_a": "doublet"}}, "attachment": {"vertical_electron_affinity": {"eV": {"ωB97M-V": 2.2, "PBE0-D3(BJ)": 2.24, "r²SCAN-D4": 2.28, "B2GP-PLYP-D3(BJ)": 2.38}, "agreement": "They agree on its sign, and span 0.18 eV (8% of ωB97M-V's).", "of_which_eV": {"spin–orbit": -0.01}}, "adiabatic_electron_affinity": {"eV": {"ωB97M-V": 2.9, "PBE0-D3(BJ)": 2.74, "r²SCAN-D4": 2.63, "B2GP-PLYP-D3(BJ)": 2.87}, "agreement": "They agree on its sign, and span 0.27 eV (9% of ωB97M-V's).", "of_which_eV": {"zero-point": 0.08, "spin–orbit": 0.0}}, "anion's_vertical_detachment_energy": {"eV": {"ωB97M-V": 3.56, "PBE0-D3(BJ)": 3.42, "r²SCAN-D4": 3.26, "B2GP-PLYP-D3(BJ)": 3.68}, "agreement": "They agree on its sign, and span 0.42 eV (12% of ωB97M-V's).", "of_which_eV": {"spin–orbit": -0.05}}, "the_ion's_relaxation_from_the_neutral's_structure_in_ωB97M-V_eV": -0.6, "the_extra_electron's_orbital_in_the_relaxed_anion_in_ωB97M-V": {"percent_on": {"Pd 4d": 56, "O 2p": 28, "Pd 5s": 6, "beyond the free atoms' filled and partly filled shells": 8}, "rms_radius_Å": 1.6, "note": "One of the two states is a broken-symmetry singlet, which can make this orbital too local.", "without_that_electron_it_is_a": "singlet"}}, "breaking": {"a_threshold_is": "The least energy that an electron has to bring, for two parts at rest in their lowest forms. An ion can appear later than that, since no barrier or rate of breaking is calculated, and attachment happens only at the molecule's resonances, which aren't calculated either. A negative threshold means that the step gives out energy. To break a bond into neutrals or an ion pair, an electron usually has to excite the molecule first, which can take several eV more than the energy given. Only the breaks that are listed were calculated, and another, such as one within a ligand or the loss of H2 or HX, may need less.", "breaks": [{"parts": [{"species": "Pd(hfac)", "name": "(hexafluoroacetylacetonato)palladium", "spins": {"Pd(hfac)": "doublet", "Pd(hfac)⁺": "singlet", "Pd(hfac)⁻": "singlet"}, "in_ωB97M-V_eV": {"adiabatic ionisation energy": 8.9, "adiabatic electron affinity": 1.8}}, {"species": "OH", "name": "hydroxyl radical", "spins": {"OH": "doublet", "OH⁺": "triplet", "OH⁻": "singlet"}, "in_ωB97M-V_eV": {"adiabatic ionisation energy": 12.98, "adiabatic electron affinity": 1.7}}], "thresholds": [{"bond dissociation energy at 0 K": "Pd(OH)(hfac) → Pd(hfac) + OH", "eV": {"ωB97M-V": 2.23, "PBE0-D3(BJ)": 2.29, "r²SCAN-D4": 2.59, "B2GP-PLYP-D3(BJ)": 2.3}, "agreement": "They agree on its sign, and span 0.36 eV (16% of ωB97M-V's).", "of_which_eV": {"zero-point": -0.16, "spin–orbit": 0.01}}, {"dissociative ionisation": "e⁻ + Pd(OH)(hfac) → Pd(hfac)⁺ + OH + 2 e⁻", "eV": {"ωB97M-V": 11.13, "PBE0-D3(BJ)": 10.98, "r²SCAN-D4": 11.0, "B2GP-PLYP-D3(BJ)": 11.13}, "agreement": "They agree on its sign, and span 0.15 eV (1% of ωB97M-V's).", "of_which_eV": {"zero-point": -0.14, "spin–orbit": 0.0}, "dissociation_energy_of_Pd(OH)(hfac)⁺_into_these_in_ωB97M-V_eV": 1.82}, {"dissociative ionisation": "e⁻ + Pd(OH)(hfac) → Pd(hfac) + OH⁺ + 2 e⁻", "eV": {"ωB97M-V": 15.21, "PBE0-D3(BJ)": 15.25, "r²SCAN-D4": 15.58, "B2GP-PLYP-D3(BJ)": 15.23}, "agreement": "They agree on its sign, and span 0.37 eV (2% of ωB97M-V's).", "of_which_eV": {"zero-point": -0.2, "spin–orbit": 0.01}, "dissociation_energy_of_Pd(OH)(hfac)⁺_into_these_in_ωB97M-V_eV": 5.9}, {"dissociative attachment": "e⁻ + Pd(OH)(hfac) → Pd(hfac)⁻ + OH", "eV": {"ωB97M-V": 0.44, "PBE0-D3(BJ)": 0.58, "r²SCAN-D4": 0.89, "B2GP-PLYP-D3(BJ)": 0.37}, "agreement": "They agree on its sign, and span 0.52 eV (118% of ωB97M-V's).", "of_which_eV": {"zero-point": -0.22, "spin–orbit": 0.03}, "dissociation_energy_of_Pd(OH)(hfac)⁻_into_these_in_ωB97M-V_eV": 3.33}, {"dissociative attachment": "e⁻ + Pd(OH)(hfac) → Pd(hfac) + OH⁻", "eV": {"ωB97M-V": 0.53, "PBE0-D3(BJ)": 0.71, "r²SCAN-D4": 0.98, "B2GP-PLYP-D3(BJ)": 0.57}, "agreement": "They agree on its sign, and span 0.45 eV (85% of ωB97M-V's).", "of_which_eV": {"zero-point": -0.15, "spin–orbit": 0.01}, "dissociation_energy_of_Pd(OH)(hfac)⁻_into_these_in_ωB97M-V_eV": 3.42}, {"ion pair": "e⁻ + Pd(OH)(hfac) → Pd(hfac)⁺ + OH⁻ + e⁻", "eV": {"ωB97M-V": 9.43, "PBE0-D3(BJ)": 9.4, "r²SCAN-D4": 9.38, "B2GP-PLYP-D3(BJ)": 9.39}, "agreement": "They agree on its sign, and span 0.05 eV (1% of ωB97M-V's).", "of_which_eV": {"zero-point": -0.14, "spin–orbit": 0.0}}]}, {"parts": [{"species": "Pd(OH)", "name": "hydroxopalladium", "spins": {"Pd(OH)": "doublet", "Pd(OH)⁺": "triplet", "Pd(OH)⁻": "singlet"}, "in_ωB97M-V_eV": {"adiabatic ionisation energy": 8.95, "adiabatic electron affinity": 1.18}}, {"species": "hfac", "name": "the neutral radical of the hexafluoroacetylacetonato ligand", "spins": {"hfac": "doublet", "hfac⁺": "singlet", "hfac⁻": "singlet"}, "in_ωB97M-V_eV": {"adiabatic ionisation energy, to hfac⁺ (rearranged)": 9.98, "adiabatic electron affinity": 4.0}, "notes": ["hfac⁺ has 1 new C–O contact at a bonding distance (1.57 Å).", "In the search's def2-SVP, the lowest form with the neutral's bonds is a triplet 0.9 eV higher, which may not be a minimum.", "In ωB97M-V the form found of hfac⁺ lies 0.07 eV above CF3C(O)CHCO and CF3⁺, so it's at best metastable, and a loose complex of those would be lower."]}], "thresholds": [{"bond dissociation energy at 0 K": "Pd(OH)(hfac) → Pd(OH) + hfac", "eV": {"ωB97M-V": 2.84, "PBE0-D3(BJ)": 3.02, "r²SCAN-D4": 3.39, "B2GP-PLYP-D3(BJ)": 3.2}, "agreement": "They agree on its sign, and span 0.55 eV (19% of ωB97M-V's).", "of_which_eV": {"zero-point": -0.16, "spin–orbit": -0.02}}, {"dissociative ionisation": "e⁻ + Pd(OH)(hfac) → Pd(OH)⁺ + hfac + 2 e⁻", "eV": {"ωB97M-V": 11.79, "PBE0-D3(BJ)": 11.86, "r²SCAN-D4": 12.13, "B2GP-PLYP-D3(BJ)": 12.37}, "agreement": "They agree on its sign, and span 0.58 eV (5% of ωB97M-V's).", "of_which_eV": {"zero-point": -0.17, "spin–orbit": 0.0}, "dissociation_energy_of_Pd(OH)(hfac)⁺_into_these_in_ωB97M-V_eV": 2.48}, {"dissociative ionisation": "e⁻ + Pd(OH)(hfac) → Pd(OH) + hfac⁺ (rearranged) + 2 e⁻", "eV": {"ωB97M-V": 12.83, "PBE0-D3(BJ)": 13.06, "r²SCAN-D4": 13.45, "B2GP-PLYP-D3(BJ)": 13.16}, "agreement": "They agree on its sign, and span 0.62 eV (5% of ωB97M-V's).", "of_which_eV": {"zero-point": -0.12, "spin–orbit": -0.02}, "dissociation_energy_of_Pd(OH)(hfac)⁺_into_these_in_ωB97M-V_eV": 3.51}, {"dissociative attachment": "e⁻ + Pd(OH)(hfac) → Pd(OH)⁻ + hfac", "eV": {"ωB97M-V": 1.66, "PBE0-D3(BJ)": 1.78, "r²SCAN-D4": 1.96, "B2GP-PLYP-D3(BJ)": 1.65}, "agreement": "They agree on its sign, and span 0.31 eV (19% of ωB97M-V's).", "of_which_eV": {"zero-point": -0.17, "spin–orbit": 0.0}, "dissociation_energy_of_Pd(OH)(hfac)⁻_into_these_in_ωB97M-V_eV": 4.55}, {"dissociative attachment": "e⁻ + Pd(OH)(hfac) → Pd(OH) + hfac⁻", "eV": {"ωB97M-V": -1.16, "PBE0-D3(BJ)": -0.97, "r²SCAN-D4": -0.63, "B2GP-PLYP-D3(BJ)": -0.98}, "agreement": "They agree on its sign, and span 0.53 eV (46% of ωB97M-V's).", "of_which_eV": {"zero-point": -0.15, "spin–orbit": -0.02}, "dissociation_energy_of_Pd(OH)(hfac)⁻_into_these_in_ωB97M-V_eV": 1.74}, {"ion pair": "e⁻ + Pd(OH)(hfac) → Pd(OH)⁺ + hfac⁻ + e⁻", "eV": {"ωB97M-V": 7.79, "PBE0-D3(BJ)": 7.87, "r²SCAN-D4": 8.11, "B2GP-PLYP-D3(BJ)": 8.2}, "agreement": "They agree on its sign, and span 0.41 eV (5% of ωB97M-V's).", "of_which_eV": {"zero-point": -0.16, "spin–orbit": 0.0}}]}], "notes": ["In ωB97M-V the lowest dissociative ionisation here is e⁻ + Pd(OH)(hfac) → Pd(hfac)⁺ + OH + 2 e⁻, at 11.13 eV. It's the lowest in the other methods too.", "In ωB97M-V the lowest dissociative attachment here is e⁻ + Pd(OH)(hfac) → Pd(OH) + hfac⁻, at -1.16 eV. It's the lowest in the other methods too."]}, "structures": [{"species": "Pd(OH)(hfac)", "spin": "singlet", "in_ωB97X-D3(BJ)": {"parts": [{"part": "Pd", "count": 1, "Hirshfeld_charge_e": 0.72}, {"part": "OH", "count": 1, "distances_Å": {"Pd–O": 1.875}, "Hirshfeld_charge_e": -0.32}, {"part": "hfac", "count": 1, "distances_Å": {"Pd–O": [2.003, 2.022]}, "Hirshfeld_charge_e": -0.4}], "angles_degrees": {"O–Pd–O": [93, 94, 172]}, "zero_point_energy_eV": 2.228, "atoms_Å": "Pd 0.000 0.000 0.000; O -0.641 1.762 0.011; H -0.342 2.279 0.770; F 0.439 -4.687 0.191; C 1.584 -3.990 0.180; F 2.445 -4.591 1.014; F 2.098 -4.042 -1.056; C 1.305 -2.521 0.576; O 0.557 -1.929 -0.239; C 1.880 -2.019 1.756; C 1.692 -0.713 2.213; C 2.393 -0.276 3.522; F 3.283 0.691 3.258; F 3.044 -1.287 4.117; F 1.492 0.203 4.388; O 1.020 0.231 1.708; H 2.506 -2.684 2.346"}}, {"species": "Pd(OH)(hfac)⁺", "spin": "doublet", "⟨S²⟩_in_ωB97M-V": 0.76, "spins_relaxed": ["doublet", "quartet"], "electronic_energies_of_other_low_spins_over_this_one_eV": {"quartet": {"ωB97M-V": 0.5, "PBE0-D3(BJ)": 0.79, "r²SCAN-D4": 1.07, "B2GP-PLYP-D3(BJ)": 0.53}}, "starts_relaxed": {"by the learned potential": 52, "by DFT": 6}, "in_ωB97X-D3(BJ)": {"parts": [{"part": "Pd", "count": 1, "Hirshfeld_charge_e": 0.94, "Hirshfeld_spin": 0.37}, {"part": "OH", "count": 1, "distances_Å": {"Pd–O": 1.847}, "Hirshfeld_charge_e": 0.04, "Hirshfeld_spin": 0.58}, {"part": "hfac", "count": 1, "distances_Å": {"Pd–O": [1.916, 1.944]}, "Hirshfeld_charge_e": 0.02, "Hirshfeld_spin": 0.05}], "angles_degrees": {"O–Pd–O": [93, 95, 173]}, "zero_point_energy_eV": 2.225, "atoms_Å": "Pd 0.000 0.000 0.000; O -0.921 1.502 -0.554; H -0.826 2.321 -0.022; F 1.159 -4.167 1.505; C 2.190 -3.330 1.398; F 3.013 -3.507 2.429; F 2.844 -3.569 0.263; C 1.648 -1.876 1.366; O 0.864 -1.667 0.381; C 2.023 -0.957 2.347; C 1.555 0.355 2.355; C 1.991 1.337 3.481; F 2.545 2.412 2.924; F 2.866 0.761 4.300; F 0.910 1.698 4.171; O 0.759 0.924 1.533; H 2.703 -1.276 3.135"}}, {"species": "Pd(OH)(hfac)⁻", "spin": "doublet", "⟨S²⟩_in_ωB97M-V": 0.75, "spins_relaxed": ["doublet", "quartet"], "starts_relaxed": {"by the learned potential": 28, "by DFT": 4}, "in_ωB97X-D3(BJ)": {"parts": [{"part": "Pd", "count": 1, "Hirshfeld_charge_e": 0.39, "Hirshfeld_spin": 0.86}, {"part": "OH", "count": 1, "distances_Å": {"Pd–O": 2.007}, "Hirshfeld_charge_e": -0.56, "Hirshfeld_spin": 0.07}, {"part": "hfac", "count": 1, "distances_Å": {"Pd–O": [2.13, 2.393]}, "Hirshfeld_charge_e": -0.82, "Hirshfeld_spin": 0.07}], "angles_degrees": {"O–Pd–O": [84, 105, 171]}, "zero_point_energy_eV": 2.143, "atoms_Å": "Pd 0.000 0.000 0.000; O -0.169 -0.265 1.983; H -0.967 0.177 2.292; F -3.538 3.113 -3.134; C -3.437 2.475 -1.945; F -3.578 3.409 -0.989; F -4.502 1.647 -1.860; C -2.113 1.673 -1.762; O -1.908 1.314 -0.599; C -1.359 1.438 -2.940; C -0.175 0.684 -2.983; C 0.495 0.504 -4.371; F 0.519 -0.798 -4.722; F 1.772 0.936 -4.349; F -0.123 1.167 -5.374; O 0.455 0.102 -2.078; H -1.725 1.861 -3.871"}}], "notes_on_the_results": {"doubts": ["In the reference determinant of B2GP-PLYP-D3(BJ), Pd(OH)(hfac) at the anion's structure is a mixture of spins (⟨S²⟩ is 0.54, against 0.00 for a pure singlet), which makes B2GP-PLYP-D3(BJ) less sure."]}, "run_times": ["ωB97X-D3(BJ) relaxations of a neutral species, with its vibrations, and its single points in four functionals and with spin–orbit coupling, and its ions at that structure, its Hartree–Fock orbitals and its dipole in small fields, in PySCF, 3 runs (14 to 17 atoms): 1,378 to 2,769 s each on 16 vCPUs (AMD EPYC, Intel Xeon).", "search over the ions' shapes, conformers and spins, with the learned potential OrbMol-v2, 4 runs (3 to 17 atoms): 15 to 116 s each on 4 vCPUs (AMD EPYC).", "ωB97X-D3(BJ) relaxations of a cation, with its vibrations, and its single points in four functionals and with spin–orbit coupling, in PySCF, 3 runs (14 to 17 atoms): 1,197 to 5,486 s each on 16 vCPUs (AMD EPYC).", "ωB97X-D3(BJ) relaxations of an anion, with its vibrations, and its single points in four functionals and with spin–orbit coupling, in PySCF, 3 runs (14 to 17 atoms): 806 to 3,902 s each on 16 vCPUs (AMD EPYC, Intel Xeon).", "ωB97X-D3(BJ) relaxations of a neutral species, with its vibrations, and its single points in four functionals and with spin–orbit coupling, and its ions at that structure, its Hartree–Fock orbitals and its dipole in small fields, in PySCF, 2 runs (2 to 3 atoms): 21 to 187 s each on 4 vCPUs (AMD EPYC).", "ωB97X-D3(BJ) relaxations of a cation, with its vibrations, and its single points in four functionals and with spin–orbit coupling, in PySCF, 2 runs (2 to 3 atoms): 16 to 150 s each on 4 vCPUs (AMD EPYC).", "ωB97X-D3(BJ) relaxations of an anion, with its vibrations, and its single points in four functionals and with spin–orbit coupling, in PySCF, 2 runs (2 to 3 atoms): 16 to 210 s each on 4 vCPUs (AMD EPYC).", "search over shapes, conformers and spins, with the learned potential OrbMol-v2 (3 atoms): 10 s on 4 vCPUs (AMD EPYC).", "a repeat of two charges' ωB97M-V single points, for the orbital between them, in PySCF (17 atoms): 1,037 s on 16 vCPUs (AMD EPYC)."]}